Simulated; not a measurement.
{"formula": "GeSbF5", "space_group": "P1", "property": "lattice thermal conductivity", "of": {"temperature_K": 600}, "method": {"name": "the phonons' Boltzmann equation with three-phonon, four-phonon and isotope scattering, and wave-like tunnelling between branches, on forces from r²SCAN+rVV10", "program": "The DFT code, phono3py 4.13 and FourPhonon 1.3, with our own scripts for the force constants", "known_error": "In our tests near 300 K, some in PBEsol, crystals that were too anharmonic for this method or had imaginary modes came out at 0.3 to 4 times the measured value."}, "notes": ["The crystal is taken as perfectly ordered, and any mixing of its elements on one kind of site, as in a solid solution, would usually lower the conductivity, and greatly if their masses differ widely.", "An element's sites are numbered in the order in which the structure lists them.", "Wavevectors q are in the reciprocal axes of the conventional cell.", "The values leave out spin–orbit coupling.", "The remaining notes are on the crystal's structure and ground state.", "The gap of a halide in r²SCAN+rVV10 is typically 25 to 35% too narrow, by our tests.", "With spin–orbit coupling a gap in r²SCAN+rVV10 is usually too narrow, so it needn't be nearer the real one than the gap without."], "caution": "Some of these results are doubtful; see the notes after them.", "values": {"conductivity_W_per_m_K": null}, "structure": {"cell": {"a": 6.023, "b": 7.17, "c": 6.193, "alpha": 108.65, "beta": 95.47, "gamma": 114.74}, "sites": [["Ge", "1a", 0, 0, 0], ["Ge", "1a", 0.4404, 0.9417, 0.5485], ["Sb", "1a", 0.1802, 0.4368, 0.7548], ["Sb", "1a", 0.7216, 0.5239, 0.2638], ["F", "1a", 0.0807, 0.7967, 0.8109], ["F", "1a", 0.0995, 0.7778, 0.3207], ["F", "1a", 0.2881, 0.2669, 0.5216], ["F", "1a", 0.3529, 0.2298, 0.067], ["F", "1a", 0.3788, 0.6653, 0.6039], ["F", "1a", 0.5446, 0.8236, 0.2991], ["F", "1a", 0.6603, 0.5635, -0.0304], ["F", "1a", 0.8514, 0.3367, 0.0856], ["F", "1a", 0.875, 0.3357, 0.5156], ["F", "1a", 0.953, 0.0806, 0.7327]], "relaxed_in": "r²SCAN+rVV10", "starting_structure": "a calculated one from the Alexandria database"}, "ground_state": {"method": "r²SCAN+rVV10", "program": "dft", "energy_above_hull_meV_per_atom": 35, "magnetic_order": "none"}, "notes_on_the_results": {"notes": ["The conductivity isn't settled, since at 600 K the calculated widths of its phonons are on average 55.5% of their frequencies, counting none as over 100%, and we trust this perturbation theory only up to 8%. Without four-phonon scattering, whose calculated rates are unsure once they are so high, the mean width would be 31.5%. The fitted force constants give no imaginary phonon.", "Much of the heat would pass by tunnelling between modes, which this method overestimates in a crystal of weakly bound layers, chains or molecules. The solution itself came to 0.84 W/(m K), as a mean over directions. That and the figures below may be far off, and count as no values. In our tests, crystals that were too anharmonic mostly came out at 0.4 to 0.9 times their measured conductivities, but CuI at 4 times. The force constants were fitted to the forces in 296 randomly displaced supercells, with Born charges found by perturbation theory with r²SCAN.", "By direction, the solution came to 0.90 W/(m K) along a, 0.87 along b and 0.73 along c, and its principal values are 0.71, 0.87 and 0.93. The lowest lies 17° from the normal to a and b. The lowest isn't settled, since much of it is tunnelling between modes, which this method overestimates across weakly bound layers or chains. The middle principal value, 0.87, may be too high, since 96% of it is tunnelling between modes, which this method overestimates across weakly bound chains or molecules.", "The heat capacity is 2.52 MJ/(m³ K). In displacements as large as classical thermal motion's, the cubic forces are 29% of the harmonic ones. The strongest bonds set that figure, which says little of a loosely held atom. Over all the modes, most of which carry little heat, the phonons' widths are on average 55.5% of their frequencies, and would be 31.5% without four-phonon scattering. Four-phonon collisions make 51% of the scattering of those that carry the heat.", "Half of the heat is carried by phonons below 210 cm⁻¹, and nine tenths below 525, in a spectrum that reaches 610. Half is carried by free paths of over 0.08 nm, in modes that hold 6.0% of the heat capacity. Half is carried by phonons that are faster than 1.3 km/s, and half by those that live longer than 0.07 ps. These medians follow whichever modes still carry the heat, so more scattering can raise them.", "By frequency, in steps of 100 cm⁻¹ from zero, the shares of the heat are 33, 14, 12, 11, 17 and 12%. By branch, counted from the lowest at each wavevector, the first 6 carry 13, 8, 3, 1, 1 and 2%, and the other 36 together 71%.", "These are the 8 modes with the largest shares of the heat on this mesh of 567 wavevectors, each with its number of equivalent wavevectors, its frequency, speed and lifetime, and their joint share: branch 1 at q = (1/9, 0, 0), ×2, 5 cm⁻¹, 3.5 km/s, 1.2 ps, 5.0%; branch 1 at q = (0, 1/7, 0), ×2, 12 cm⁻¹, 2.4 km/s, 0.74 ps, 1.5%; branch 36 at q = (1/9, 0, 0), ×2, 425 cm⁻¹, 11 km/s, 0.04 ps, 1.1%; branch 2 at q = (1/9, −1/7, 0), ×2, 15 cm⁻¹, 2.0 km/s, 0.53 ps, 0.9%; branch 36 at q = (0, 1/7, 0), ×2, 434 cm⁻¹, 12 km/s, 0.03 ps, 0.8%; branch 1 at q = (1/9, 0, −1/9), ×2, 7 cm⁻¹, 1.7 km/s, 0.68 ps, 0.7%; branch 33 at q = (0, 0, 1/9), ×2, 334 cm⁻¹, 8.1 km/s, 0.05 ps, 0.7%; branch 24 at q = (1/9, 0, −1/9), ×2, 209 cm⁻¹, 6.6 km/s, 0.07 ps, 0.7%. The modes nearest Γ also stand for the longer waves that the mesh misses, so their shares, and those of the lowest frequencies, depend on the mesh. The four-phonon rates are sampled at random, so the lifetime and share of a mode that is scattered mostly that way can be far off.", "It would be 7% higher without four-phonon scattering, the same with one isotope of each element, and the same by relaxation times, which treat every collision as resisting the flow. Tunnelling between modes gives 96% of it, or 0.81 W/(m K), which is left out of the shares of the heat above. In grains of 100 nm, whose walls scatter every phonon, it is 0.84 W/(m K), or 100% as much. That includes 0.81 W/(m K) of tunnelling, which was calculated again with the walls' scattering added to the modes' widths. Of the heat in those grains, tunnelling aside, half is carried below 210 cm⁻¹ and nine tenths below 525, and the lowest three branches carry 24%. Tunnelling isn't calculated again for the mean values without four-phonon scattering and with one isotope of each element, but is held at 0.81 W/(m K).", "By the fitted force constants, the lowest optical mode at Γ is 39 cm⁻¹, with 79% of its kinetic energy on F (37% on F4 and 11% on F8) and 11% on Sb; and the lowest mode of the waves that double the cell, at q = (1/2, 1/2, 0), is 14 cm⁻¹, with 67% of its kinetic energy on F (21% on F4 and 10% on F5) and 24% on Sb (12% on Sb1 and 12% on Sb2). Under 40 cm⁻¹ the fit can be off by tens of cm⁻¹, and can hide a weak instability. A mode can be low because its atoms are heavy, so these shares needn't show which atom is held most loosely.", "At 600 K its phonons are strongly damped. Heat then also shifts their frequencies, which is left out, and can change the value by a third or more.", "A separate calculation of its harmonic spectrum, by frozen waves, found no imaginary mode at its own wavevectors.", "The remaining notes are on the crystal's structure and ground state.", "The crystal's relaxation moved far from the starting structure."]}, "run_times": {"this_property": ["Drawing of randomly displaced supercells: 3 s on 4 vCPUs (Intel Xeon).", "r²SCAN+rVV10 single point, 238 runs: from 5 s (42 atoms, 2×2×2 k-mesh) to 25 s (70 atoms, 4 k-points) on 16 vCPUs (AMD EPYC), summing to 38 min.", "r²SCAN+rVV10 single point, 62 runs: from 11 s (42 atoms, 4 k-points) to 23 s (70 atoms, 2 k-points) on 4 vCPUs (AMD EPYC), summing to 15 min.", "r²SCAN DFPT permittivity and Born charges with their ground state (14 atoms, 48 k-points, further k-points of its own for the field's response): 14 s on 16 vCPUs (AMD EPYC).", "phono3py and FourPhonon, phonon Boltzmann transport with three-phonon scattering and randomly sampled four-phonon processes, after a fit of force constants to given forces (14 atoms, 567 three-phonon q-points): 21 min on 32 vCPUs (AMD EPYC).", "Together these used 23 vCPU-hours."]}}